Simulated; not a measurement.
{"material": "amorphous Si₆₉Ca₃₁ oxynitride with 50% N", "nominal_atomic_percent": {"Ca": 13.18, "N": 28.74, "O": 28.74, "Si": 29.34}, "how_its_cells_were_made": "The learned potential PET-MAD-S 1.6 cooled 6 melts of about 100 atoms (starting temperature 3600 to 4100 K) at 78 to 90 K/ps, with its pressure corrected to DFT's, to 45% of their starting temperature, and then to 300 K in a few ps. VASP, in r²SCAN+rVV10 without spin, then relaxed each glass's atoms and volume at 0 K. Springs kept the hot anions from pairing. So fast a quench leaves more disorder than a real glass has, and the composition may really crystallise or unmix.", "cell": "Number 2 of 6. One cell's values scatter about the glass's.", "atoms_in_the_cell": {"Ca": 14, "N": 30, "O": 29, "Si": 30}, "structure": {"method": "A learned potential's quench, last relaxed in r²SCAN+rVV10 by our DFT code.", "cubic_cell_side_angstrom": 11.278, "positions_angstrom": {"Ca": [[7.7, 6.75, 4.73], [10.33, 2.34, 5.83], [3.65, 8.24, 6.17], [0.97, 0.05, 7.77], [3.58, 1.04, 4.77], [4.39, 1.91, 1.34], [2.6, 6.22, 2.72], [9.73, 4.14, 11.06], [5.92, 9.85, 9.1], [9.76, 7.95, 9.01], [2.73, 8.57, 9.52], [8.08, 2.91, 2.35], [9.35, 1.04, 8.87], [5.8, 4.46, 10.76]], "N": [[5.85, 0.42, 5.32], [7.08, 10.44, 3.4], [9.61, 10.21, 9.88], [9.02, 3.55, 7.49], [6.58, 5.25, 3.16], [0.22, 5.76, 2.05], [6.5, 8.85, 5.69], [2.31, 1.06, 0.67], [8.23, 1.65, 4.32], [7.53, 8.46, 10.07], [3.82, 3.21, 6.26], [0.3, 0.8, 9.88], [2.08, 8.14, 4.11], [5.85, 6.42, 9.19], [8.75, 6.58, 2.5], [5.53, 2.61, 3.57], [10.89, 6.83, 4.53], [8.5, 9.85, 1.15], [4.27, 9.85, 4.34], [0.16, 10.35, 0.83], [11.12, 5.52, 7.03], [4.8, 8.34, 10.71], [5.04, 1.15, 7.92], [2.0, 5.51, 5.71], [7.42, 10.9, 7.54], [10.72, 8.61, 2.82], [9.2, 8.75, 6.96], [11.1, 4.06, 4.4], [6.64, 2.48, 6.39], [5.89, 3.92, 8.27]], "O": [[4.49, 5.88, 6.68], [11.08, 3.86, 9.2], [9.82, 11.17, 2.99], [7.08, 5.41, 6.71], [6.48, 6.63, 0.65], [0.72, 9.41, 9.46], [4.03, 4.95, 4.13], [2.79, 0.25, 6.59], [2.04, 7.39, 7.73], [7.76, 4.52, 0.81], [2.85, 9.77, 0.37], [9.4, 5.72, 9.26], [2.84, 0.32, 9.28], [5.47, 10.23, 1.27], [8.81, 10.33, 5.19], [5.75, 2.18, 10.9], [4.05, 9.76, 7.94], [0.86, 2.43, 7.34], [2.09, 4.79, 8.36], [10.26, 3.26, 1.86], [7.15, 11.13, 10.45], [3.81, 8.3, 2.14], [7.14, 0.95, 1.42], [8.43, 2.19, 10.63], [4.44, 4.2, 1.67], [2.18, 2.77, 9.78], [2.27, 10.56, 2.75], [0.17, 9.53, 5.43], [10.33, 0.16, 6.82]], "Si": [[8.49, 0.04, 3.92], [0.41, 8.35, 4.28], [1.26, 3.37, 8.58], [6.37, 0.73, 6.92], [10.06, 4.74, 8.17], [3.69, 0.08, 7.9], [10.35, 6.89, 2.79], [6.57, 1.89, 4.69], [10.98, 4.33, 2.76], [5.73, 5.61, 7.8], [10.09, 9.96, 6.2], [11.17, 10.5, 10.37], [7.77, 9.55, 6.55], [8.27, 9.81, 10.72], [1.53, 5.93, 7.35], [3.56, 4.78, 5.72], [5.88, 10.07, 4.64], [5.22, 4.26, 3.12], [6.24, 7.44, 10.49], [7.12, 1.38, 11.06], [7.02, 10.57, 1.75], [0.26, 5.43, 5.31], [1.81, 10.82, 1.18], [4.32, 9.12, 0.79], [7.43, 5.82, 1.78], [3.09, 9.24, 3.37], [7.4, 3.83, 7.24], [1.86, 1.26, 10.34], [10.13, 9.95, 1.91], [5.01, 2.78, 7.3]]}}, "density": {"method": "The volume that VASP's r²SCAN+rVV10 gave after the learned potential's quench.", "known_error": "It was 4% from the measured density (root mean square) in 45 oxide glasses and dense films.", "g_per_cm3": 2.65}, "thermal_conductivity": {"method": "Calculated by the harmonic theory of Allen and Feldman, in r²SCAN+rVV10 without spin, by our plane-wave PAW DFT code. That relaxed the cell's atoms again at its volume, to 0.003 eV/Å, and found its force constants by perturbation theory, at 500 eV and Γ. They were interpolated to 4×4×4 wavevectors, with the long-ranged forces of the Born charges. A mode's diffusivity sums its couplings to the others by the heat flux, and we gave that sum's delta function a Gaussian's standard deviation of 1.4 meV, which is four spacings of the lower half of the modes. The modes have Bose–Einstein statistics, and the structure is frozen at every temperature. Anharmonicity, the long free paths of sound waves, any electrons' heat and a film's interfaces are left out.", "known_error": "It usually reads low, and it failed its check on films. For about 55 bulk oxide glasses at room temperature, it gave a median 0.8 of the measured value, and 0.65 to 1.1 for eight in ten. About a quarter of those were measured as diffusivities, which we multiplied by our own heat capacities. For 19 oxide and nitride films the median was 0.8 too, but that range was 0.5 to 1.6, and it predicted the changes between one laboratory's films no better than assuming none. In–Zn and In–Ga–Zn oxides read 0.45 to 0.75, and no oxide of Hf or Zr could be checked. Other temperatures are nearly unchecked, and the cold values can be much lower still, as Si₃N₄'s was at 100 K.", "at_300_k_w_per_m_k": 0.831, "along_x_y_and_z_at_300_k_w_per_m_k": [0.924, 0.746, 0.825], "by_temperature_w_per_m_k": {"100 K": 0.393, "150 K": 0.562, "200 K": 0.681, "250 K": 0.767, "300 K": 0.831, "400 K": 0.917, "500 K": 0.97, "600 K": 1.0}}, "dielectric_response": {"method": "Perturbation theory in r²SCAN+rVV10 by our DFT code, on a shifted 2×2×2 mesh, with the ions' part from the harmonic modes at Γ. One soft mode can dominate that part in a cell.", "known_error": "These weren't themselves checked against measurements. In 356 oxide cells both constants were a median 2% above those of a method in VASP, whose static constant erred by about 25% against measured oxides. That one was 1.6 to 1.8 times too high for five of nine films with much La or Zr, and only 0.4 to 0.6 of the four highest measured constants, those of Nb₂O₅, SrTa₂O₆, LaLuO₃ and a bismuth borate.", "electronic_dielectric_constant": 3.11, "static_dielectric_constant": 8.52, "mean_born_charges_e": {"Ca": 2.35, "N": -2.22, "O": -1.91, "Si": 2.97}}, "run_times": ["r²SCAN+rVV10 relaxation, perturbation theory with a field and Allen–Feldman sums in our DFT code (103 atoms): 489 s on 16 vCPUs (AMD EPYC)."]}